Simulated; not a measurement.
{"formula": "BeGeCl4", "space_group": "Cmcm", "property": "band gap", "method": {"name": "HSE06, without phonons or spin–orbit coupling, but for the values that name the coupling", "program": "dft"}, "notes": ["HSE06's band edges were sought on its k-mesh, at points where the ground state's bands lie at or near their edges, and where its own levels pointed to a narrower gap. So a place that symmetry doesn't fix is usually taken from those bands, and is only rough.", "Coordinates of k are in the reciprocal axes of the conventional cell."], "values": {"band_gap_eV": 4.91, "gap_type": "indirect", "valence_top_at": "near k = (0.61, 0.03, 0.42)", "conduction_bottom_at": "near k = (0.57, 0, 0)", "least_direct_gap_eV": 4.96, "least_direct_gap_at": "near k = (0.57, 0, 0)", "band_gap_with_spin_orbit_eV": 4.89}, "structure": {"cell": {"a": 8.456, "b": 7.584, "c": 8.973}, "sites": [["Be", "4c", 0, 0.1104, 0.25], ["Ge", "4c", 0, 0.5225, 0.25], ["Cl", "8f", 0, 0.2854, 0.0713], ["Cl", "8g", 0.1882, 0.9562, 0.25]], "relaxed_in": "r²SCAN+rVV10", "starting_structure": "a calculated one from the Alexandria database"}, "ground_state": {"method": "r²SCAN+rVV10", "program": "dft", "energy_above_hull_meV_per_atom": 61, "band_gap_eV": 4.23, "magnetic_order": "none"}, "notes_on_the_results": {"notes": ["At their nearest, the two edges' k-points lie 0.30 Å⁻¹ apart.", "The gap with spin–orbit coupling is HSE06's, less the 0.02 eV that the coupling takes from the gap in r²SCAN on this structure."], "on_the_method": {"known_error": "In our tests on ten ionic halides to which it gave 4 to 6 eV, HSE06 was 1.1 to 2.6 eV narrower than the measured band gap."}}, "run_times": {"this_property": ["HSE06 single point with band energies (12 atoms, 32 k-points, bands at 4 k-points): 16 s on 16 vCPUs (Intel Xeon).", "r²SCAN single point, 2 runs (12 atoms): 9 s (32 k-points) and 17 s (144 k-points) on 4 vCPUs (Intel Xeon).", "r²SCAN single point with band energies, 3 runs (12 atoms, 32 k-points): from 15 s (bands at 36 k-points) to 20 s (bands at 53 k-points) on 4 vCPUs (Intel Xeon), summing to 53 s.", "r²SCAN+SOC single point with band energies (12 atoms, 32 k-points, with a search for the band edges over many further k-points): 7 s on 16 vCPUs (AMD EPYC).", "Together these used 11 vCPU-minutes.", "Of these, the runs added for a study of the band edges with spin–orbit coupling (methods run: r²SCAN, r²SCAN+SOC) used 7.1 vCPU-minutes.", "A calculation may also rest on runs that weren't added for it."]}}